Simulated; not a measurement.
{"material": "anatase TiO₂, as a (112) film at +2% biaxial strain", "wanted": "its permittivity, soft modes and gap, as a capacitor's dielectric", "series": ["anatase TiO₂, as a (hkl) film at +2% biaxial strain: the film's plane changes", "anatase TiO₂, as a (112) film under biaxial strain: the strain changes"], "method": "Plane-wave PAW DFT in VASP 6.6.1 (a patched build, r10), at 0 K and without spin, in a neutral periodic cell, Ti₈O₁₆. It has a cutoff of 600 eV, mostly the GW potentials, a correction for Pulay stress, and 8 k-points, moved a quarter of a step off Γ. The learned potential PET-MAD searched for distortions from 33 shaken starts, and PBEsol relaxed its lowest minimum. Each functional relaxed the atoms and the lattice itself, and went on downhill wherever a vibration at Γ was unstable, alone or with a strain, whose stiffness was taken from the learned potential. So only distortions with this cell's period were tried. The film is a bulk cell with no surfaces, which can stretch and shear out of its plane. Its strain is counted from the stress-free cell's lattice in the same functional, made tetragonal at its own volume, and is positive in tension. Force constants are by central differences: along all 69 directions in PBEsol, and along the soft and polar ones (15 in r²SCAN+rVV10 and 16 in the LDA) in the others, with PBEsol's between the rest. Optical permittivities and Born charges are by perturbation theory, which VASP doesn't have for meta-GGAs. So each permittivity that is labelled r²SCAN+rVV10 has that functional's structure and forces, but PBEsol's optical part and Born charges on that structure. For fields of 1 MV/cm, the atoms are relaxed at fixed strain under the field's forces on their zero-field Born charges, with the symmetry that the field leaves. Gaps are on a finer mesh through Γ. A hybrid's is for the r²SCAN+rVV10 structure, as PBEsol's gap there plus the hybrid's change from it on a coarse mesh. The dielectric-dependent hybrid is PBE0 with its share of exact exchange set to 1 over PBEsol's mean optical permittivity there. G₀W₀'s gap is likewise PBEsol's plus its change, from PBEsol's orbitals in the primitive cell, with full-frequency screening and the basis extrapolated from cutoffs of 250 and 400 eV.", "definitions": "Permittivities are relative and at fixed strain, for one domain with classical ions at 0 K, and have no part from moving walls, hopping defects or carriers. a, b and c are the conventional axes of the ideal anatase structure, as this cell deforms them. Where it shears them, values along a, b and c are along the three perpendicular directions that lie nearest to them. A mean is a third of the trace. A numerical range is for every force constant being 0.1 eV/Å² stiffer or softer, and a permittivity is given as over a value where a direction that carries a dipole is too flat to resolve. The permittivity between two fields is the change in electric displacement over the change in field, each applied to the relaxed cell. An axis's soft mode is the lowest transverse vibration that gives at least a tenth of the ions' permittivity along it, or else the one that gives most. Where several give about a tenth, a slight change in the forces can change which that is. Even with no strain, a film's plane can split equal vibrations, and so their share. A negative frequency is an imaginary one. A polar distortion is one that allows a polarisation which the ions on their ideal sites wouldn't, and may be only a dopant's off-centring. Shifts are from the nearest ideal sites, less the anions' mean shift. Their polarisation has no part from the electrons, and includes that of the atoms that move around a dopant or vacancy, which isn't ferroelectricity. Space groups hold within 0.012 Å, and coordinations are Hoppe's effective ones. A cell's framework is the bonds of the cations on Ti's sites, up to 1.3 times each one's mean length. The cell counts as its phase while it keeps most of the ideal framework's bonds, gains few others, and keeps roughly its shape, so it may be tilted, distorted, or rebuilt around a dopant.", "known_errors": ["Against measurements, where the first method is judged by marks that were set beforehand. In these checks alone, a cell with any polar distortion counts as having a 1/ε of 0, since none of the measured crystals is ferroelectric.", "1/ε of rutile, anatase, SnO₂ and GeO₂ at room temperature, in r²SCAN+rVV10, PBEsol and the LDA: 7 values are off by a mean 27%, 31% and 21%, or with signs −23%, −31% and −19% (mark 20%). That misses.", "1/ε of rutile, titanates and BaZrO₃ under 50 K, in r²SCAN+rVV10, PBEsol and the LDA: 6 values are off by a mean 32%, 49% and 31%, or with signs −27%, −49% and −2.7% (mark 20%). That misses.", "1/ε between undoped oxides or their axes, in r²SCAN+rVV10, PBEsol and the LDA: 20 changes are off by 23%, 24% and 26% of their mean size (mark 50%); the sign is right in 20, 20 and 20 of 20 (mark 80%). That passes. Scored again afterwards, with each polar cell's own permittivity: 20 changes are off by 24%, 26% and 26% of their mean size; the sign is right in 20, 19 and 20 of 20.", "Anatase's soft mode under strain, with no measurement on strained rutile, in r²SCAN+rVV10, PBEsol and the LDA: 3 changes are off by 113%, 121% and 62% of their mean size (mark 50%); the sign is right in 3, 3 and 3 of 3 (mark 100%). That misses.", "SrTiO₃'s permittivity between ±1 MV/cm at room temperature, from a fit that is probably extrapolated, and which of two directions in rutile a field lowers more, in r²SCAN+rVV10, PBEsol and the LDA: 1 value is off by 39%, 54% and 17%, or with signs 39%, 54% and 17% (mark 30%); the sign is right in 1, 1 and 1 of 1 (mark 100%). That misses.", "Undoped oxides' soft modes at room temperature, in r²SCAN+rVV10, PBEsol and the LDA: 11 values are off by a mean 17%, 27% and 15%, or with signs −14%, −27% and −9% (mark 15%). That misses.", "Lattice constants from rutile to RuO₂, IrO₂ and SnO₂, in r²SCAN+rVV10, PBEsol and the LDA: 6 changes are off by 10%, 17% and 16% of their mean size (mark 20%); the sign is right in 6, 6 and 6 of 6 (mark 100%). That passes.", "Undoped oxides' lattice constants at room temperature, in r²SCAN+rVV10, PBEsol and the LDA: 12 values are off by a mean 0.2%, 0.3% and 1.2%, or with signs −0.2%, −0.3% and −1.2% (mark 0.5%). That passes.", "Undoped oxides' optical permittivity, which for the first method is PBEsol's on its structure, in r²SCAN+rVV10, PBEsol and the LDA: 7 values are off by a mean 15%, 16% and 15%, or with signs 15%, 16% and 15% (mark 10%). That misses.", "Undoped oxides' gaps, mostly optical ones, in HSE06, the dielectric-dependent hybrid, r²SCAN+rVV10, PBEsol and the LDA: 18 values are off by a mean 8%, 6%, 29%, 42% and 40%, or with signs −2.6%, 3.0%, −29%, −42% and −40% (mark 10%); 11 changes are off by 38%, 20%, 38%, 48% and 43% of their mean size (mark 50%); the sign is right in 10, 11, 10, 9 and 10 of 11 (mark 80%). That passes.", "A ferroelectric cell's permittivity is that of one frozen domain. So a dopant or strain that makes it more polar can lower it here, and yet raise it at room temperature, by bringing the Curie point nearer. No such permittivity has a check against measurements.", "A finer k-mesh moved a soft mode's force constant by up to 0.1 eV/Å² in rutile, anatase and SrTiO₃, which is about 3% of a permittivity of 100, and 30% of one of 1,000. Equivalent axes can differ by as much. Four cases were repeated whole on finer meshes, which moved their gaps by under 1%.", "In the first 63 repeats in Quantum ESPRESSO, with other potentials, PBEsol's 1/ε differed by a median 3%. Soft crystals differed more: KTaO₃'s permittivity was about 330 here and 2,500 there, and BaO's 109 and 75.", "The learned potential slightly favours polar forms. Of the first 135 cells that were searched again from another seed, two ended lower, by 1 and 4 meV per formula unit. "], "static_permittivity_normal_to_the_film": {"r²SCAN+rVV10": 48.5, "PBEsol": 53.0, "LDA": 43.8}, "static_permittivity_along_a_b_c": {"r²SCAN+rVV10": [65.0, 65.0, 29.6], "PBEsol": [71.1, 71.1, 31.5], "LDA": [57.6, 57.6, 29.1]}, "mean_static_permittivity": {"r²SCAN+rVV10": 53.2, "PBEsol": 57.9, "LDA": 48.1}, "principal_static_permittivities": {"r²SCAN+rVV10": [28.4, 62.3, 68.8], "PBEsol": [30.5, 67.4, 75.9], "LDA": [28.0, 55.0, 61.1]}, "optical_permittivity_along_a_b_c": {"PBEsol on the r²SCAN+rVV10 structure": [6.88, 6.88, 6.35], "PBEsol": [6.87, 6.87, 6.34], "LDA": [6.9, 6.9, 6.35]}, "normal to the film": {"static_permittivity's_numerical_range": {"r²SCAN+rVV10": [47.9, 49.1], "PBEsol": [52.2, 53.7], "LDA": [43.3, 44.2]}, "permittivity_between_fields_of_±1_MV_per_cm": {"r²SCAN+rVV10": 48.2, "PBEsol": 52.8, "LDA": 43.7}, "polarisation_gained_in_each_field_uC_per_cm2": {"r²SCAN+rVV10": [4.18, 4.18], "PBEsol": [4.58, 4.58], "LDA": [3.78, 3.78]}, "energy_stored_in_each_field_J_per_cm3": {"r²SCAN+rVV10": [2.08, 2.08], "PBEsol": [2.28, 2.28], "LDA": [1.89, 1.89]}}, "soft_mode_along_a_b_c_per_cm": {"r²SCAN+rVV10": [226, 226, 328], "PBEsol": [212, 212, 315], "LDA": [233, 233, 335]}, "its_share_of_the_ions'_permittivity": {"r²SCAN+rVV10": [0.47, 0.47, 0.95], "PBEsol": [0.47, 0.47, 0.96], "LDA": [0.44, 0.44, 0.96]}, "the_cell's_lowest_and_highest_optical_vibration_per_cm": {"PBEsol": [73, 791]}, "gap_eV": {"r²SCAN+rVV10": 2.51, "PBEsol": 2.12, "LDA": 2.09, "HSE06": 3.65, "dielectric-dependent hybrid": 3.45, "G₀W₀": 3.84}, "dielectric-dependent_hybrid's_share_of_exact_exchange": 0.149, "space_group": {"r²SCAN+rVV10": "C2/c", "PBEsol": "C2/c", "LDA": "C2/c"}, "a_b_c_A": {"r²SCAN+rVV10": [3.786, 3.786, 9.64], "PBEsol": [3.78, 3.78, 9.668], "LDA": [3.751, 3.751, 9.574]}, "angles_deg": {"r²SCAN+rVV10": [91.4, 91.4, 92.0], "PBEsol": [91.4, 91.4, 92.0], "LDA": [91.4, 91.4, 92.0]}, "volume_per_formula_unit_A3": {"r²SCAN+rVV10": 34.5, "PBEsol": 34.49, "LDA": 33.64}, "mean_polar_shift_of_Ti_along_a_b_c_A": {"r²SCAN+rVV10": [0.0, 0.0, 0.0], "PBEsol": [0.0, 0.0, 0.0], "LDA": [0.0, 0.0, 0.0]}, "as_a_film": {"normal_along_a_b_c": [0.62, 0.62, 0.49], "mean_stress_in_the_plane_GPa": {"r²SCAN+rVV10": 4.7, "PBEsol": 4.5, "LDA": 4.5}, "energy_over_the_stress-free_cell_meV_per_formula_unit": {"r²SCAN+rVV10": 20.4, "PBEsol": 19.0, "LDA": 19.1}}, "what_explains_them_in_r²SCAN+rVV10": {"by_element": {"Ti": {"mean_bond_A": 1.954, "shortest_bond_A": 1.936, "coordination": 6.0, "largest_shift_A": 0.04, "mean_PBEsol_born_charge_along_a_b_c_e": [6.52, 6.52, 5.75]}, "O": {"largest_shift_A": 0.04, "mean_PBEsol_born_charge_along_a_b_c_e": [-3.26, -3.26, -2.88]}}, "framework's_bonds": {"ideal": 48, "lost": 0, "new": 0}, "valence_edge": {"over_the_mean_potential_at_the_oxygen_cores_eV": 122.3, "elements'_shares": {"O": 0.98}}, "conduction_edge": {"over_the_mean_potential_at_the_oxygen_cores_eV": 124.81, "elements'_shares": {"Ti": 0.98}}}, "changes": {"from": "anatase TiO₂, as a (112) film at 0% biaxial strain", "1000 over the static permittivity normal to the film": {"r²SCAN+rVV10": 0.7, "PBEsol": 0.7, "LDA": 1.6, "methods_agree_on_the_sign": "yes"}, "1000 over the mean static permittivity": {"r²SCAN+rVV10": -2.1, "PBEsol": -1.9, "LDA": -1.6, "methods_agree_on_the_sign": "yes"}, "the permittivity between fields of ±1 MV/cm normal to the film": {"r²SCAN+rVV10": -2.0, "PBEsol": -1.9, "LDA": -3.1, "methods_agree_on_the_sign": "yes"}, "the gap, in eV": {"r²SCAN+rVV10": -0.04, "PBEsol": -0.02, "LDA": -0.02, "HSE06": -0.04, "dielectric-dependent hybrid": -0.05, "methods_agree_on_the_sign": "too close to tell"}}, "r²SCAN+rVV10_structure": {"cell_A": [[3.719, 3.719, -0.081], [3.85, -3.85, 0.0], [0.131, 0.131, -9.638]], "fractional_positions": {"Ti": "0.0000 0.5072 0.5000; 0.5000 0.0072 0.5000; 0.2500 0.2428 0.2500; 0.0000 0.0072 0.0000; 0.2500 0.7428 0.7500; 0.7500 0.2428 0.7500; 0.7500 0.7428 0.2500; 0.5000 0.5072 0.0000", "O": "0.9978 0.4941 0.2936; 0.0022 0.4941 0.7064; 0.9978 0.9941 0.7936; 0.4978 0.9941 0.2936; 0.2478 0.2559 0.0436; 0.2522 0.2559 0.4564; 0.5022 0.9941 0.7064; 0.0022 0.9941 0.2064; 0.2478 0.7559 0.5436; 0.2522 0.7559 0.9564; 0.4978 0.4941 0.7936; 0.7478 0.2559 0.5436; 0.7478 0.7559 0.0436; 0.7522 0.7559 0.4564; 0.7522 0.2559 0.9564; 0.5022 0.4941 0.2064"}}, "run_times": ["a search with the learned potential PET-MAD, 2 runs (24 atoms): 60 to 68 s each on 16 vCPUs (AMD EPYC).", "PBEsol relaxation in VASP, 4 runs (24 atoms): 129 to 194 s each on 16 vCPUs (AMD EPYC, Intel Xeon).", "PBEsol forces on displaced atoms in VASP, 2 runs (24 atoms): 558 to 964 s each on 16 vCPUs (AMD EPYC).", "r²SCAN+rVV10 relaxation in VASP, 2 runs (24 atoms): 640 to 723 s each on 16 vCPUs (Intel Xeon).", "PBEsol permittivity and Born charges by perturbation theory in VASP, 3 runs (24 atoms): 504 to 895 s each on 16 vCPUs (AMD EPYC, Intel Xeon).", "r²SCAN+rVV10 forces on displaced atoms in VASP, 2 runs (24 atoms): 898 to 2,054 s each on 16 vCPUs (AMD EPYC, Intel Xeon).", "r²SCAN+rVV10 relaxation under constant forces in VASP (24 atoms): 865 s on 16 vCPUs (AMD EPYC).", "r²SCAN+rVV10 levels on a fine mesh in VASP (24 atoms): 481 s on 16 vCPUs (AMD EPYC).", "PBEsol relaxation under constant forces in VASP (24 atoms): 154 s on 16 vCPUs (AMD EPYC).", "PBEsol levels on a fine mesh in VASP, 3 runs (24 atoms): 257 to 350 s each on 16 vCPUs (AMD EPYC).", "LDA relaxation in VASP, 2 runs (24 atoms): 190 to 202 s each on 16 vCPUs (AMD EPYC, Intel Xeon).", "LDA forces on displaced atoms in VASP, 3 runs (24 atoms): 151 to 387 s each on 16 vCPUs (AMD EPYC).", "LDA permittivity and Born charges by perturbation theory in VASP (24 atoms): 467 s on 16 vCPUs (AMD EPYC).", "LDA relaxation under constant forces in VASP (24 atoms): 101 s on 16 vCPUs (Intel Xeon).", "LDA levels on a fine mesh in VASP (24 atoms): 193 s on 16 vCPUs (AMD EPYC).", "HSE06 single point in VASP, 2 runs (24 atoms): 485 to 813 s each on 32 vCPUs (AMD EPYC).", "dielectric-dependent hybrid single point in VASP (24 atoms): 588 s on 32 vCPUs (AMD EPYC).", "PBEsol levels corrected by G₀W₀ in VASP (6 atoms): 1,212 s on 32 vCPUs (AMD EPYC)."]}